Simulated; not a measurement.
{"formula": "NaPd2PtSi2", "space_group": "Imm2", "property": "relaxed structure and formation energy", "method": {"name": "r²SCAN", "program": "our DFT code", "known_error": "On alloys and other crystals with few anions or none in our tests, it missed measured formation enthalpies by 0.05 eV per atom and volumes by 1.5% on average. Its competing phases and elements may have used any of our builds. Put on one zero, their energies agreed within 0.13 meV per atom in nine of ten, but about one magnetic run in fifty ended in another state."}, "notes": ["A learned potential took the relaxation's first steps, and DFT finished it. No distortion of lower symmetry was looked for, except any that an order of spins or orbitals brings, so the crystal may be unstable against one.", "The values with spin–orbit coupling rest on a further run, with no atom moved. All the others leave it out. In our tests on six compounds, our DFT code and VASP differed by 0.01 eV per atom on average in the coupling's effect on the formation energy.", "The hull is built from a list of measured and predicted phases of these elements, in the same method. Most of those were relaxed by a learned potential and then loosely by DFT, which in a few left the potential's cell as it was.", "In our tests the cohesive energies of 22 transition metals missed by 0.4 eV per atom on average, and a compound carries its elements' errors in proportion.", "The states at the Fermi level are averaged over about 0.1 eV.", "A label such as Na1 counts that element's sites, in the structure's order.", "The formation energy is relative to bcc Na, fcc Pd (ferromagnetic in r²SCAN, unlike the real metal; the moments lower that metal by about 10 meV per Pd atom), fcc Pt and diamond Si.", "Our list of phases has no other structure of this formula, so none was compared."], "values": {"formation_energy_eV_per_atom": -0.668, "energy_above_hull_meV_per_atom": 0, "cohesive_energy_eV_per_atom": 4.72, "band_gap_eV": 0.0, "states_at_fermi_level_per_eV_per_atom": 0.22, "unenhanced_sommerfeld_coefficient_mJ_per_K2_per_mol_of_atoms": 0.53, "density_g_per_cm3": 8.25, "volume_Å3_per_atom": 16.34, "magnetic_order": "none", "formation_energy_with_spin_orbit_eV_per_atom": -0.656, "band_gap_with_spin_orbit_eV": 0.0, "states_at_fermi_level_with_spin_orbit_per_eV_per_atom": 0.24, "dimensions_of_bonding": 3, "is_polar": true, "nearest_neighbours_Å": {"Pd–Si": 2.39, "Pt–Si": 2.44, "Na–Pd": 3.06, "Na–Si": 3.06}, "neighbours": {"Na1": "6 Si (2 at 3.06, 2 at 3.18 and 2 at 3.25 Å), 8 Pd (4 at 3.06 and 4 at 3.61 Å), 2 Pt at 3.28 Å and 2 Na at 3.54 Å", "Na2": "8 Pd (4 at 3.10 and 4 at 3.57 Å), 4 Si (2 at 3.16 and 2 at 3.42 Å), 4 Pt (2 at 3.18 and 2 at 3.31 Å) and 2 Na at 3.54 Å [2 more Si at 3.71 Å]", "Pd": "4 Si at 2.39 to 2.58 Å, 2 Pt at 2.83 and 2.87 Å, 3 Pd (1 at 2.84 and 2 at 2.95 Å) and 4 Na (2 at 3.06 to 3.10 and 2 at 3.57 to 3.61 Å)", "Pt": "4 Si (2 at 2.44 and 2 at 2.50 Å), 4 Pd (2 at 2.83 and 2 at 2.87 Å), 1 Pt at 3.02 Å and 3 Na (1 at 3.18, 1 at 3.28 and 1 at 3.31 Å)", "Si1": "4 Pd (2 at 2.44 and 2 at 2.58 Å), 2 Pt at 2.50 Å, 2 Si at 2.64 and 2.90 Å and 3 Na (1 at 3.18, 1 at 3.25 and 1 at 3.42 Å)", "Si2": "4 Pd (2 at 2.39 and 2 at 2.41 Å), 2 Pt at 2.44 Å, 1 Si at 2.64 Å and 2 Na at 3.06 and 3.16 Å [1 more Na at 3.71 Å]"}, "lowest_mixture_of_other_formulas": [{"formula": "NaPd3Si2", "space_group": "Imm2", "share_of_atoms": 0.524, "formation_energy_eV_per_atom": -0.634, "structure_is_from": "the Materials Project"}, {"formula": "PdPtSi", "space_group": "Pnma", "share_of_atoms": 0.214, "formation_energy_eV_per_atom": -0.748, "structure_is_by_analogy": true}, {"formula": "Na3Pt4Si4", "space_group": "I-43m", "share_of_atoms": 0.175, "formation_energy_eV_per_atom": -0.68, "structure_is_by_analogy": true}, {"formula": "Na4Pt4Si3", "space_group": "C2/c", "share_of_atoms": 0.087, "formation_energy_eV_per_atom": -0.628, "structure_is_by_analogy": true}], "energy_above_that_mixture_meV_per_atom": -2}, "structure": {"cell": {"a": 7.039, "b": 9.702, "c": 5.744}, "sites": [["Na", "2a", 0, 0, 0], ["Na", "2b", 0, 0.5, 0.4377], ["Pd", "8e", 0.2018, 0.2512, 0.2067], ["Pt", "4c", 0.2856, 0, 0.4506], ["Si", "4d", 0, 0.1494, 0.5068], ["Si", "4d", 0, 0.3074, 0.8805]], "relaxed_in": "r²SCAN", "before_relaxation": {"source": "a calculated one, made by putting other elements into a structure from the Materials Project or the Crystallography Open Database and relaxing it with the learned potential PET-OMat", "space_group": "Imm2", "cell": {"a": 7.152, "b": 9.728, "c": 5.745}, "sites": [["Na", "2a", 0, 0, 0], ["Na", "2b", 0, 0.5, 0.4442], ["Pd", "8e", 0.2032, 0.2502, 0.2122], ["Pt", "4c", 0.2837, 0, 0.4571], ["Si", "4d", 0, 0.1496, 0.5098], ["Si", "4d", 0, 0.3075, 0.8882]]}}, "notes_on_the_results": {"notes": ["No lower state came from starting with parallel or opposed spins.", "Its electrons could fill whole bands, but these overlap the next by at least 0.90 eV."]}, "run_times": {"relaxation_and_ground_state": ["The learned potential PET-MAD, first guess at the structure, which DFT may not use (12 atoms): 12 s on 4 vCPUs (AMD EPYC).", "Our DFT code, r²SCAN single point, 7 runs (12 atoms): from 15 s (192 k-points, light settings) to 41 s (160 k-points, spin-polarised, light settings) on 4 vCPUs (Intel Xeon), summing to 2.9 min.", "Our DFT code, r²SCAN single point, 6 runs: from 15 s to 39 s (both of those: 24 atoms, 96 k-points, spin-polarised, light settings) on 16 vCPUs, summing to 2.3 min.", "Our DFT code, r²SCAN relaxation, 2 runs (12 atoms): 18 s (192 k-points, 6 steps) and 36 s (576 k-points, 4 steps) on 16 vCPUs (Intel Xeon).", "Our DFT code, r²SCAN single point with band energies (12 atoms, 240 k-points, bands at 188 k-points): 20 s on 16 vCPUs (Intel Xeon).", "Our DFT code, r²SCAN single point with density of states (12 atoms, 5×5×5 k-mesh, 10×10×10 k-mesh for the density of states): 14 s on 16 vCPUs (Intel Xeon).", "Our DFT code, r²SCAN+SOC single point with density of states (12 atoms, 5×5×5 k-mesh, 10×10×10 k-mesh for the density of states): 50 s on 16 vCPUs (Intel Xeon).", "Together these used 86 vCPU-minutes."]}}